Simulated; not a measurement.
{"formula": "Al10Si2O19", "space_group": "Pm", "property": "electronic permittivity and Born charges", "method": {"name": "HSE06 perturbation theory, with the ions held, on the structure from r²SCAN", "program": "dft", "known_error": "In our tests of HSE06 on 19 crystals without moments, the electronic permittivity was typically 2% from the measured one, and at worst 35% too low."}, "notes": ["The indices and the reflectance, at normal incidence, hold well below the gap and above the vibrations, and the polarisability is by Clausius and Mossotti's relation. A single permittivity is a mean over directions, and the single index and the reflectance follow from the mean electronic permittivity. The principal indices are listed lowest first, and the birefringence is their spread.", "Tensors have x along a and y in the plane of a and b, and a Born tensor is that of the atom at its site's listed position, with a row for each direction of the field. An element's sites are numbered in the structure's order.", "The structure's stability wasn't tested in HSE06.", "The remaining notes are on the crystal's structure and ground state.", "The gap in r²SCAN is typically 20 to 30% too narrow, by our tests."], "caution": "Some of these results are doubtful; see the notes after them.", "values": {"electronic_permittivity": 2.6, "refractive_index": 1.61, "principal_refractive_indices": [1.599, 1.606, 1.634], "birefringence": 0.035, "reflectance_below_the_gap": 0.055, "electronic_polarisability_Å3_per_formula_unit": 28.6, "electronic_permittivity_tensor": [[2.56, 0, 0], [0, 2.67, 0], [0, 0, 2.58]], "born_charges_e": [{"site": "Al1", "mean": 2.62, "tensor": [[2.48, 0, -0.19], [0, 2.67, 0], [-0.27, 0, 2.7]]}, {"site": "Al2", "mean": 2.65, "tensor": [[2.7, 0, 0.44], [0, 2.66, 0], [0.65, 0, 2.59]]}, {"site": "Al3", "mean": 2.67, "tensor": [[2.86, 0, -0.42], [0, 2.67, 0], [-0.21, 0, 2.47]]}, {"site": "Al4", "mean": 2.55, "tensor": [[2.33, 0, 0.32], [0, 2.67, 0], [0.32, 0, 2.65]]}, {"site": "Al5", "mean": 2.63, "tensor": [[2.84, 0, 0.32], [0, 2.65, 0], [0.23, 0, 2.41]]}, {"site": "Al6", "mean": 2.59, "tensor": [[2.45, 0, 0.17], [0, 2.7, 0], [0.12, 0, 2.63]]}, {"site": "Al7", "mean": 2.96, "tensor": [[2.11, 0, -0.11], [0, 3.19, 0], [0.04, 0, 3.58]]}, {"site": "Al8", "mean": 2.9, "tensor": [[2.92, 0, -0.16], [0, 3.2, 0], [-0.02, 0, 2.59]]}, {"site": "Al9", "mean": 3.03, "tensor": [[2.96, 0, 0.07], [0, 3.17, 0], [-0.07, 0, 2.97]]}, {"site": "Al10", "mean": 3.0, "tensor": [[3.13, 0, 0.2], [0, 3.16, 0], [0.12, 0, 2.7]]}, {"site": "Si1", "mean": 3.24, "tensor": [[2.95, 0, -0.05], [0, 3.7, 0], [-0.11, 0, 3.06]]}, {"site": "Si2", "mean": 3.23, "tensor": [[3.33, 0, -0.51], [0, 3.62, 0], [-0.63, 0, 2.74]]}, {"site": "O1", "mean": -1.84, "tensor": [[-1.39, 0, -0.3], [0, -1.92, 0], [-0.4, 0, -2.22]]}, {"site": "O2", "mean": -1.86, "tensor": [[-2.11, 0, -0.1], [0, -1.92, 0], [-0.06, 0, -1.55]]}, {"site": "O3", "mean": -1.6, "tensor": [[-2.09, 0, -0.04], [0, -1.33, 0], [-0.14, 0, -1.38]]}, {"site": "O4", "mean": -1.78, "tensor": [[-1.92, 0, -0.3], [0, -1.31, 0], [-0.35, 0, -2.11]]}, {"site": "O5", "mean": -1.83, "tensor": [[-1.46, 0, -0.34], [0, -1.95, 0], [-0.53, 0, -2.08]]}, {"site": "O6", "mean": -1.84, "tensor": [[-2.09, 0, -0.44], [0, -1.96, 0], [-0.43, 0, -1.46]]}, {"site": "O7", "mean": -1.86, "tensor": [[-2.2, 0, 0.74], [0, -1.82, 0], [0.79, 0, -1.55]]}, {"site": "O8", "mean": -1.8, "tensor": [[-2.27, 0, 0.12], [0, -1.81, 0], [0.1, 0, -1.33]]}, {"site": "O9", "mean": -1.8, "tensor": [[-2.01, 0, 0.17], [0, -1.4, 0], [0.25, 0, -1.99]]}, {"site": "O10", "mean": -1.89, "tensor": [[-1.69, 0, 0.13], [0, -1.93, 0], [0.24, 0, -2.04]]}, {"site": "O11", "mean": -1.85, "tensor": [[-2.11, 0, 0.52], [0, -1.96, 0], [0.45, 0, -1.5]]}, {"site": "O12", "mean": -1.76, "tensor": [[-1.39, 0, 0.41], [0, -1.97, 0], [0.41, 0, -1.91]]}, {"site": "O13", "mean": -1.74, "tensor": [[-1.65, 0, 0.43], [0, -1.99, 0], [0.37, 0, -1.59]]}, {"site": "O14", "mean": -1.76, "tensor": [[-1.14, 0, 0.32], [0, -2.46, 0], [0.26, 0, -1.67]]}, {"site": "O15", "mean": -1.82, "tensor": [[-1.26, 0, 0.32], [0, -2.42, 0], [0.41, 0, -1.77]]}, {"site": "O16", "mean": -1.76, "tensor": [[-1.45, 0, -0.25], [0, -1.98, 0], [-0.34, 0, -1.85]]}, {"site": "O17", "mean": -1.72, "tensor": [[-1.63, 0, -0.45], [0, -1.98, 0], [-0.37, 0, -1.55]]}, {"site": "O18", "mean": -1.78, "tensor": [[-1.37, 0, -0.42], [0, -1.99, 0], [-0.32, 0, -1.97]]}, {"site": "O19", "mean": -1.79, "tensor": [[-1.82, 0, -0.58], [0, -1.97, 0], [-0.5, 0, -1.57]]}]}, "structure": {"cell": {"a": 7.392, "b": 2.907, "c": 16.04, "beta": 90.09}, "sites": [["Al", "1a", 0, 0, 0], ["Al", "1a", 0.0256, 0, 0.2399], ["Al", "1a", 0.0871, 0, 0.5488], ["Al", "1a", 0.5062, 0, 0.5267], ["Al", "1a", 0.5989, 0, 0.9764], ["Al", "1a", 0.897, 0, 0.8201], ["Al", "1b", 0.2395, 0.5, 0.3914], ["Al", "1b", 0.2623, 0.5, 0.8842], ["Al", "1b", 0.7388, 0.5, 0.1352], ["Al", "1b", 0.7685, 0.5, 0.6535], ["Si", "1a", 0.3919, 0, 0.6997], ["Si", "1a", 0.4129, 0, 0.2333], ["O", "1a", 0.1238, 0, 0.3416], ["O", "1a", 0.1278, 0, 0.8415], ["O", "1a", 0.229, 0, 0.1821], ["O", "1a", 0.3072, 0, 0.6049], ["O", "1a", 0.3785, 0, 0.4377], ["O", "1a", 0.4217, 0, 0.9029], ["O", "1a", 0.5979, 0, 0.1801], ["O", "1a", 0.6063, 0, 0.6854], ["O", "1a", 0.8134, 0, 0.9234], ["O", "1a", 0.8714, 0, 0.0901], ["O", "1a", 0.912, 0, 0.6215], ["O", "1b", 0.0923, 0.5, 0.4908], ["O", "1b", 0.1272, 0.5, 0.9827], ["O", "1b", 0.3403, 0.5, 0.7435], ["O", "1b", 0.4198, 0.5, 0.2897], ["O", "1b", 0.5917, 0.5, 0.0359], ["O", "1b", 0.6265, 0.5, 0.5494], ["O", "1b", 0.8432, 0.5, 0.765], ["O", "1b", 0.8971, 0.5, 0.2271]], "relaxed_in": "r²SCAN", "starting_structure": "a calculated one from the Materials Project"}, "ground_state": {"method": "r²SCAN", "program": "dft", "energy_above_hull_meV_per_atom": 88, "magnetic_order": "none"}, "notes_on_the_results": {"notes": ["Those differ slightly, which adds to the error of any difference between the runs, and can by itself fail a check.", "The field's k-mesh was a little too coarse. So HSE06's response is corrected by two thirds of the change that r²SCAN shows from that mesh to a converged one, since HSE06's electronic permittivity changed by about that share in our tests. Uncorrected, the mean electronic permittivity is 2.60.", "The remaining notes are on the crystal's structure and ground state.", "Another structure of this formula, one from the Materials Project in space group Pm too but with its atoms arranged differently, lies 13 meV per atom below the crystal."]}, "run_times": {"this_property": ["HSE06 single point (31 atoms, 10 k-points): 28 s on 16 vCPUs (Intel Xeon).", "HSE06 DFPT permittivity and Born charges with their ground state (31 atoms, 10 k-points): 8.0 min on 16 vCPUs (Intel Xeon).", "r²SCAN DFPT permittivity and Born charges with their ground state (31 atoms, 10 k-points): 37 s on 16 vCPUs (Intel Xeon).", "r²SCAN DFPT permittivity and Born charges with their ground state (31 atoms, 30 k-points, further k-points of its own for the field's response): 25 s on 16 vCPUs (Intel Xeon).", "Together these used 2.5 vCPU-hours."]}}